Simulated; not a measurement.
{"formula": "CdAm6Si2S14", "space_group": "P3", "property": "orbital make-up of the electronic states", "method": {"name": "r²SCAN, with Löwdin's projections of the states", "program": "our DFT code", "known_error": "In our tests on 61 crystals, our DFT code and VASP agreed within 0.05 eV on a centre and 1 point on a share nine times in ten, but another choice of orbitals often changes a share by 10 to 60% of itself, and typically moves a centre by 0.1 eV, or by 0.3 for an early metal's d and 0.7 for a metal's p."}, "notes": ["Our DFT code projects the states on free atoms' orbitals, made orthogonal by Löwdin's method, and our own script averages over energy, so counts and shares are approximate.", "A shell's centre is the mean energy of the middle 80% of its filled states, over all its element's atoms, and its marks are the means around their 10% and 90% points. Its count includes its share of the bonds, so a formally empty shell has one too.", "In our tests against measurement (in arXiv:1505.05245 and arXiv:2007.11150), r²SCAN put the d states of Zn and Cd 1.6 to 3.2 eV too high.", "Energies are from the Fermi level, and states are counted down to −12 eV, or −17 for Cd 4d, Am 6d, Si 3p and S 3p. A shell may have gaps between its marks, so its centre is a mean and needn't be a level. Weight in a distant band can pull a mark far out, and the centre too.", "In reality the 5f states of Am are much changed by spin–orbit coupling and by correlation, which are left out, so their figures are only a rough guide.", "Densities of states are of both spins, and are converged to about 5%, except beside narrow peaks and in dips. Those at the Fermi level are averaged over about 0.1 eV, so beside a steep edge they take in its tail.", "The rest of the states lies in shells that aren't named, such as most elements' outer s, or in no orbital, as between the atoms. Most metals' empty p shells aren't projected on, so their neighbours' counts and shares take in part of that weight.", "The d shell of Am is wide enough to take in part of the neighbours' states, so its weight in the filled states and at the Fermi level can be too high.", "The remaining notes are on the crystal's structure and ground state.", "Nearly all the compounds of Am from which the hull is built are copies of like elements' compounds, so a missing competing phase is likelier than usual.", "A partly filled 5f shell has several states in r²SCAN, and a calculation can end in one that is up to 0.1 eV per atom above the lowest, with another gap and another ranking of the magnetic orders. In our tests against measurement, r²SCAN bound trivalent americium too weakly, by about 0.8 eV for each Am atom, and tetravalent by 0.4. So it can make americium divalent where it really isn't.", "The ground state's moments on americium are the spins alone, without the orbital moments that spin–orbit coupling brings. In trivalent americium, the usual kind, the orbital moment cancels the spin, so americium may really have no moment.", "r²SCAN puts the filled 5f levels of americium too high and the empty ones too low, which can close a gap, and then makes its magnetic order unreliable.", "r²SCAN can give a metal moments that are too large, or that the real one lacks, and can choose the wrong order."], "caution": "The crystal's structure or ground state is in some doubt; see the notes after the results.", "values": {"filled_shells": {"Cd 4d": {"electrons_per_atom": 10.0, "centre_eV": -8.39, "lower_mark_eV": -8.5, "upper_mark_eV": -8.2}, "Am 6d": {"electrons_per_atom": 1.9, "centre_eV": null, "lower_mark_eV": null, "upper_mark_eV": -1.4}, "Am 5f": {"electrons_per_atom": 6.4, "centre_eV": -0.86, "lower_mark_eV": -1.9, "upper_mark_eV": -0.3}, "Si 3p": {"electrons_per_atom": 2.1, "centre_eV": null, "lower_mark_eV": null, "upper_mark_eV": -3.1}, "S 3p": {"electrons_per_atom": 4.6, "centre_eV": -2.66, "lower_mark_eV": -5.0, "upper_mark_eV": -1.0}}, "states_at_the_fermi_level_per_eV_per_atom": 0.46, "mean_states_per_eV_per_atom_in_ranges_from_the_fermi_level": {"−1.5 to 0 eV": 1.36, "−0.3 to 0 eV": 0.68, "0 to 0.3 eV": 0.65, "0 to 1.5 eV": 0.17}, "shares_at_the_fermi_level_percent": {"Am 5f": 70, "S 3p": 25, "Am 6d": 3, "the rest": 2}, "states_at_the_fermi_level_per_eV_per_atom_of_its_element": {"Cd 4d": 0.022, "Am 6d": 0.05, "Am 5f": 1.23, "Si 3p": 0.007, "S 3p": 0.18}}, "structure": {"cell": {"a": 10.139, "c": 5.697}, "sites": [["Cd", "1a", 0, 0, -0.0053], ["Am", "3d", 0.1219, 0.3559, 0.2453], ["Am", "3d", 0.357, 0.2348, 0.7361], ["Si", "1b", "1/3", "2/3", 0.6603], ["Si", "1c", "2/3", "1/3", 0.1517], ["S", "1b", "1/3", "2/3", 0.0261], ["S", "1c", "2/3", "1/3", 0.5187], ["S", "3d", 0.0876, 0.2562, 0.7576], ["S", "3d", 0.113, 0.5891, 0.5121], ["S", "3d", 0.2551, 0.1688, 0.2497], ["S", "3d", 0.5238, 0.1124, 0.0071]], "relaxed_in": "r²SCAN", "starting_structure": "a guess, made by putting other elements into another crystal's structure, with its cell estimated from like compounds, by learned potentials and a fit to DFT's volumes"}, "ground_state": {"method": "r²SCAN", "program": "our DFT code", "energy_above_hull_meV_per_atom": 10, "magnetic_order": "ferromagnetic"}, "notes_on_the_results": {"notes": ["Part of Am 6d lies far down, among the s bands, which pull its lower mark down to −12.6 eV, and can pull its centre too, which comes out at −4.93 eV, so neither is given as a value.", "Part of Si 3p lies far down, among the s bands, which pull its lower mark down to −12.9 eV, and can pull its centre too, which comes out at −7.14 eV, so neither is given as a value.", "Within 1.5 eV of the Fermi level the density of states, per eV and atom and averaged over about 0.1 eV, is highest (1.97) at −0.70 eV. It stays above half of that from −1.38 to −0.33 eV. Within 1.5 eV of the Fermi level it is lowest (0.000) at +1.20 eV.", "The remaining notes are on the crystal's structure and ground state.", "Spin–orbit coupling takes the ground state's density of states at the Fermi level from 0.46 to 0.75 per eV per atom. So large a change may come from a sharp peak, and is then unreliable."]}, "run_times": {"this_property": ["Our DFT code, r²SCAN single point with density of states (23 atoms, 96 k-points, 768-point k-mesh for the density of states, spin-polarised): 14 min on 16 vCPUs (Intel Xeon)."]}}